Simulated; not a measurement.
{"property": "adsorption energy", "adsorbate": "MgCp2", "adsorbate_name": "bis(cyclopentadienyl)magnesium", "adsorbate_formula": "C10H10Mg", "surface": "bare Ir(111)", "series": ["Adsorption of the compounds MCp2 on bare Ir(111), changing the central atom M", "Adsorption of MgCp2 on the close-packed faces of bare metals, changing the metal"], "definition": "The energy of the slab with one adsorbate, less those of the relaxed clean slab and the free adsorbate, so that a negative one means binding. It has no zero-point, thermal or spin–orbit term.", "method": "Plane-wave PAW DFT, with a dipole correction and Gaussian smearing of 0.2 eV, extrapolated to none. r²SCAN+rVV10 relaxed the slabs at a cutoff of 570 eV with a shifted 2×2 mesh, and their energies are single points with a shifted 3×3 mesh. rev-vdW-DF2 and vdW-DF2 each relaxed the lowest structure and its references again, with no search of its own (so a looser form may be lower in it) and with the slab scaled to its own lattice, at 510 eV (570 for vdW-DF2). The free adsorbate is in a box, at Γ with 0.01 eV of smearing, relaxed from a conformer that the learned potential OrbMol chose. The DFT code's cutoffs are the middle of a smooth edge, and its single points have its search for lower electronic states. The slab's runs have no spin.", "slab": "The slab was cut from the bulk crystal, with 4 atomic layers. The lowest 2 are held at the bulk's places. Its cell has 64 Ir, and one adsorbate on one side, which is 0.98 per nm².", "search": "The learned potential PET-MAD with D3 and another learned potential proposed poses from 240 starts and 48 further moves. DFT took a few steps in 13 trials, and went on to relax 4. The search was for the whole molecule, and didn't look for its reactions, whose products may lie much lower. A further search with PET-MAD, from 80 more starts, let the molecule's ligands slip on its metal, and DFT's trials include its best whole poses. Starts were put in contact, so a barrier may lie between the gas and a structure here.", "known_errors": "Against 16 measured energies of NH₃ and small organic molecules on Cu, Ag, Au and Pt, r²SCAN+rVV10 failed our check. It missed them by 0.22 eV on average (31% of their mean), always binding too strongly, and changes between like cases by 0.22 eV (42%). The other methods' errors in the energies were 11% in rev-vdW-DF2, 34% in vdW-DF2 and 55% in RPBE (4 cases). None of those adsorbates had Mg. Against the RPA on its own structures, on Cu, Ru, Mo and TiN, r²SCAN+rVV10 bound molecules more strongly by 0.42 eV on average (44%, in 38 cases), and atoms and radicals by 0.45 eV (12%, in 17). rev-vdW-DF2 did so by 21% and 13%. In 70 random cases, two searches that were at least as thorough as this one differed by over 0.05 eV in five (by up to 1.2 eV, or about 50%), and in a sixth only one of them found a minimum with the molecule whole. So a lower structure is missed in a few per cent or more. In 25 cases, 1.3 to 2 times the area moved the energy by 0.02 eV on average (1%), and 0.19 at most. On ten metallic faces two more held layers moved CO's and O's energies by 0.06 eV on average (2%), and by 0.13 at most. ", "notes": ["A ligand has slipped or loosened, so that 4 of the molecule's 10 Mg–C bonds are still near a normal length."], "doubts": ["Some of these results are doubtful; see the notes after them."], "adsorption_energy_eV": {"r²SCAN+rVV10": -2.09, "rev-vdW-DF2": -1.83}, "lower_product_from_another_start": {"about": "So in r²SCAN+rVV10 the whole adsorbate is at best metastable. The barrier to this wasn't calculated and may be high, and other products may lie lower.", "binding": "It is split into C5H5Mg (bonded to the surface's Ir) and C5H5 (bonded to the surface's Ir). Within the adsorbate 5 Mg–C bonds opened.", "energy_from_the_same_zero_eV": {"r²SCAN+rVV10": -3.81, "rev-vdW-DF2": -3.45}}, "in_r²SCAN+rVV10": {"geometry": {"about": "A bond here is a distance within 0.4 Å of the sum of two covalent radii, or 0.3 Å with H.", "binding": "Its Mg is bonded to 3 Ir of the surface; 2 of its C are each bonded to 1 Ir of the surface.", "bonds_to_the_surface": {"adsorbate Mg (which had bonds to 10 C) to surface Ir": {"ang": [2.7, 2.71, 3.21], "bond_index_ICOBI": [0.18, 0.18, 0.06]}, "adsorbate C (which had bonds to 2 C, 1 H and 1 Mg) to surface Ir": {"ang": [2.19, 2.2], "bond_index_ICOBI": [0.49, 0.49]}}, "height_of_its_lowest_C_over_the_outermost_Ir_ang": 2.28, "its_most_changed_bonds_free_and_adsorbed_ang": {"Mg–C": [[2.322, 2.849], [2.322, 2.843], [2.322, 2.811], [2.322, 2.79]], "C–C": [[1.418, 1.469], [1.418, 1.469], [1.418, 1.468], [1.418, 1.368]], "C–H": [[1.08, 1.101], [1.08, 1.1], [1.08, 1.083], [1.08, 1.083]]}, "largest_move_in_the_slab_but_for_H_ang": {"Ir": 0.16}, "shortest_distance_to_its_periodic_images_ang": 4.06}, "parts_of_the_energy_eV": {"straining_the_slab": 0.34, "straining_the_adsorbate": 3.63, "between_its_periodic_images_without_the_slab": -0.02, "joining_the_two_in_those_shapes": -6.04}, "rVV10's_term_within_the_whole_eV": -0.99, "bader_charges_e": {"net_on_the_adsorbate's_atoms": 0.82, "at_its_closest_bonds_before_and_after": {"adsorbate C (which had bonds to 2 C, 1 H and 1 Mg)": [-0.2, -0.16], "adsorbate Mg (which had bonds to 10 C)": [1.71, 1.67], "surface Ir": [-0.07, -0.38]}}, "dipole_of_the_free_adsorbate_debye": 0.0, "work_function_clean_and_covered_eV": [5.63, 3.93], "d_band_centre_of_the_clean_site_from_the_fermi_level_eV": {"Ir": -2.32}, "other_relaxed_structures": [{"binding": "Its Mg is bonded to 3 Ir of the surface; 2 of its C are each bonded to 1 Ir of the surface. Within the adsorbate 3 Mg–C bonds opened.", "closest_bonds": ["adsorbate Mg (which had bonds to 10 C) to surface Ir, 2.57 Å", "adsorbate C (which had bonds to 2 C, 1 H and 1 Mg) to surface Ir, 2.18 Å"], "energy_from_the_same_zero_eV": -2.07}, {"binding": "5 of its C are each bonded to 1 Ir of the surface.", "closest_bonds": ["adsorbate C (which had bonds to 2 C, 1 H and 1 Mg) to surface Ir, 2.11 Å", "adsorbate C (which had bonds to 2 C, 1 H and 1 Mg) to surface Ir, 2.13 Å"], "energy_from_the_same_zero_eV": -1.8}], "structure": {"about": "In Å, from the slab's nearest atom, with z along the outward normal.", "cell_ang": [[10.844, 0.0, 0.0], [-5.422, 9.391, 0.0], [0.0, 0.0, 28.0]], "adsorbate": ["Mg -2.08 1.19 2.18", "C -3.98 1.20 3.89", "C -4.81 1.32 2.81", "C -4.55 2.59 2.13", "C -3.51 3.24 2.93", "C -3.17 2.41 3.98", "H -3.96 0.38 4.59", "H -5.57 0.61 2.50", "H -5.45 3.22 2.01", "H -3.12 4.23 2.74", "H -2.47 2.64 4.77", "C 0.40 -0.21 2.15", "C 0.63 1.06 2.84", "C -0.22 1.15 3.90", "C -1.01 -0.07 3.97", "C -0.65 -0.88 2.93", "H 1.31 -0.83 2.04", "H 1.38 1.78 2.54", "H -0.26 1.97 4.61", "H -1.73 -0.31 4.74", "H -1.02 -1.88 2.72"], "nearest_atoms_of_the_slab": ["Ir 0.00 0.00 0.00", "Ir -4.11 2.37 -0.01", "Ir -5.45 4.74 -0.18", "Ir 1.35 -2.36 -0.18", "Ir -2.75 -0.02 -0.14", "Ir -1.35 2.39 -0.14", "Ir -6.83 2.35 -0.18", "Ir -5.45 -0.01 -0.17", "Ir 2.72 0.01 -0.18", "Ir 1.34 2.38 -0.17", "Ir -1.39 -2.35 -0.17", "Ir -2.72 4.72 -0.17", "Ir -8.15 4.71 -0.16", "Ir 4.05 -2.34 -0.17"]}}, "as_the_other_functionals_relaxed_it": {"rev-vdW-DF2": {"lattice_longer_by_percent": 0.6, "bond_from_its_Mg_to_Ir_ang": 2.72}, "vdW-DF2": {"lattice_longer_by_percent": 4.0, "binding": "Its Mg is bonded to 3 Ir of the surface; 2 of its C are each bonded to 1 Ir of the surface. Within the adsorbate 3 Mg–C bonds opened.", "bond_from_its_Mg_to_Ir_ang": 2.72}}, "orbital_levels_from_the_vacuum_eV": {"about": "An empty level within 1.2 eV of the vacuum is left out.", "r²SCAN+rVV10": {"free_adsorbate": {"highest_filled": -5.53}}}, "notes_on_the_results": {"doubts": ["It counts as whole, but has 4 Mg–C bonds stretched by over 18%, and so has gone part of the way to a reaction."]}, "runs_below": "They are those on the slab with its adsorbate, and any that ran out of memory. The references' had like inputs, and are left out with their warnings. The first steps were stopped after six on purpose, which the DFT code can call a failure.", "run_times": ["relaxations with a learned potential, and not DFT (85 atoms): 45 s on one shared H100.", "search for poses with the learned potential PET-MAD-S 1.6.0 and D3, 2 runs (85 atoms): 1,054 to 1,145 s each on 16 vCPUs (AMD EPYC, Intel Xeon).", "r²SCAN+rVV10 first steps from several poses in the DFT code, 4 runs (85 atoms): 235 to 3,747 s each on 8 vCPUs (AMD EPYC, Intel Xeon).", "r²SCAN+rVV10 relaxation, 4 runs (85 atoms): 96 to 4,632 s each on 8 vCPUs (AMD EPYC, Intel Xeon).", "r²SCAN+rVV10 single point, 4 runs (85 atoms): 545 to 1,672 s each on 8 vCPUs (AMD EPYC, Intel Xeon).", "rev-vdW-DF2 relaxation, 2 runs (85 atoms): 595 to 809 s each on 8 vCPUs (AMD EPYC, Intel Xeon).", "rev-vdW-DF2 single point, 2 runs (85 atoms): 106 to 221 s each on 8 vCPUs (Intel Xeon).", "vdW-DF2 relaxation, 2 runs (85 atoms): 1,543 to 2,228 s each on 8 vCPUs (Intel Xeon).", "vdW-DF2 single point, 2 runs (85 atoms): 251 to 258 s each on 8 vCPUs (Intel Xeon)."]}